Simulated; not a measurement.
{"formula": "ZnCoF6", "space_group": "R-3", "property": "infrared spectrum", "method": {"name": "r²SCAN+U (U = 2.3 eV on Co), from the harmonic vibrations at Γ and the Born charges, with those charges from Berry phases, and with the electronic permittivity in HSE06", "program": "dft", "known_error": "In our tests of r²SCAN on 200 measured infrared and Raman lines of 41 crystals, half of the frequencies were within 1.6% and nine in ten within 7%, soft ones worst, but no intensity was compared with a measurement; none of those tests was on a magnet."}, "notes": ["In our tests HSE06's electronic permittivity was 5% below the measured one in MnO, and 7 to 25% below PBEsol+U's in four oxides.", "By symmetry, the optical modes are 3Ag + 3Eg, seen in Raman spectra alone; and 4Au + 4Eu, seen in infrared spectra alone.", "Only a few kinds of bond are examined in naming a mode's motion, so it may also stretch others.", "The lines are at their harmonic, transverse frequencies. Stability away from Γ wasn't calculated. Intensities are areas, averaged over directions and for a mole of the formula as it's written. A relative one has the largest as 100, and is null where symmetry forbids the line. Brackets give the direction of the field that is absorbed. Only the main shares of the kinetic energy are given.", "The remaining notes are on the crystal's structure and ground state.", "In our tests on five chlorides and bromides, the gap in r²SCAN with a U was up to 1.5 eV too narrow. We have tested no fluoride, whose gap may be several eV too narrow.", "r²SCAN+U can choose the wrong magnetic order, or give one to a crystal that really has none."], "values": {"infrared_active_lines": 8, "strongest_line_cm-1": 615, "its_intensity_km_per_mol": 1152, "total_intensity_km_per_mol": 2347, "highest_polar_longitudinal_frequency_cm-1": 702, "lines": [{"frequency_cm-1": 145, "symmetry": "Eg", "relative_intensity": null, "raman_active": true, "kinetic_energy": "F 100%", "motion": "turns CoF₆ groups"}, {"frequency_cm-1": 179, "symmetry": "Eu (⊥ c)", "relative_intensity": 17, "raman_active": false, "kinetic_energy": "F 53%, Zn 44%"}, {"frequency_cm-1": 180, "symmetry": "Au (∥ c)", "relative_intensity": 15, "raman_active": false, "kinetic_energy": "Zn 58%, F 39%"}, {"frequency_cm-1": 215, "symmetry": "Ag", "relative_intensity": null, "raman_active": true, "kinetic_energy": "F 100%", "motion": "turns CoF₆ groups"}, {"frequency_cm-1": 236, "symmetry": "Eu (⊥ c)", "relative_intensity": 7, "raman_active": false, "kinetic_energy": "F 69%, Zn 22%", "motion": "bends CoF₆ groups"}, {"frequency_cm-1": 304, "symmetry": "Au (∥ c)", "relative_intensity": 2, "raman_active": false, "kinetic_energy": "F 85%", "motion": "bends CoF₆ groups"}, {"frequency_cm-1": 308, "symmetry": "Ag", "relative_intensity": null, "raman_active": true, "kinetic_energy": "F 100%", "motion": "bends CoF₆ groups"}, {"frequency_cm-1": 321, "symmetry": "Eg", "relative_intensity": null, "raman_active": true, "kinetic_energy": "F 100%", "motion": "bends CoF₆ groups"}, {"frequency_cm-1": 359, "symmetry": "Au (∥ c)", "relative_intensity": 2, "raman_active": false, "kinetic_energy": "F 66%, Co 20%", "motion": "bends CoF₆ groups"}, {"frequency_cm-1": 395, "symmetry": "Eu (⊥ c)", "relative_intensity": 5, "raman_active": false, "kinetic_energy": "F 71%, Co 23%", "motion": "bends CoF₆ groups"}, {"frequency_cm-1": 459, "symmetry": "Eg", "relative_intensity": null, "raman_active": true, "kinetic_energy": "F 100%", "motion": "stretches Co–F antisymmetrically"}, {"frequency_cm-1": 598, "symmetry": "Au (∥ c)", "relative_intensity": 57, "raman_active": false, "kinetic_energy": "F 62%, Co 38%", "motion": "stretches Co–F antisymmetrically"}, {"frequency_cm-1": 602, "symmetry": "Ag", "relative_intensity": null, "raman_active": true, "kinetic_energy": "F 100%", "motion": "stretches Co–F symmetrically"}, {"frequency_cm-1": 615, "symmetry": "Eu (⊥ c)", "relative_intensity": 100, "raman_active": false, "kinetic_energy": "F 60%, Co 40%", "motion": "stretches Co–F antisymmetrically"}]}, "structure": {"cell": {"a": 4.887, "c": 13.047}, "sites": [["Zn", "3a", 0, 0, 0], ["Co", "3b", 0, 0, 0.5], ["F", "18f", 0.0201, 0.3097, 0.5787]], "relaxed_in": "r²SCAN+U (U = 2.3 eV on Co)", "starting_structure": "a calculated one from the Materials Project"}, "ground_state": {"method": "r²SCAN+U", "program": "dft", "energy_above_hull_meV_per_atom": 0, "magnetic_order": "antiferromagnetic"}, "notes_on_the_results": {"notes": ["The Born charges, as means over directions and each element's atoms, are 2.77 for Zn, 3.24 for Co and −1.00 for F. A line's dipole needn't follow from the mean Born charges, since their principal values run from −2.08 to −0.45 for F."]}, "run_times": {"this_property": ["r²SCAN+U finite-difference Γ-point phonons with their ground state (16 atoms, 98 k-points, spin-polarised): 2.2 min on 16 vCPUs (AMD EPYC).", "r²SCAN+U single point with Berry-phase polarisation, 9 runs (16 atoms, 6×6×6 k-mesh, spin-polarised): 10 to 41 s each on 16 vCPUs (AMD EPYC), summing to 5.1 min.", "HSE06 single point (16 atoms, 32 k-points, spin-polarised): 89 s on 16 vCPUs (AMD EPYC).", "HSE06 DFPT permittivity and Born charges with their ground state (16 atoms, 32 k-points, further k-points of its own for the field's response, spin-polarised): 2.7 min on 32 vCPUs (AMD EPYC).", "Together these used 3.8 vCPU-hours."]}}